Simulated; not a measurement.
{"formula": "Pd2ZnAl", "space_group": "Fm-3m", "property": "optical response and colour of a metal", "method": {"name": "r²SCAN", "program": "dft", "known_error": "In our tests on 21 metals, its reflectance near 633 nm missed the measured one by 4 percentage points in the median, but by 19 to 28 in copper, TiN and AuAl₂, and in an earlier test by 38 in VN."}, "notes": ["The spectrum is that of independent particles, without local fields or spin–orbit coupling. The free electrons' damping isn't calculated, but taken as 0.1 eV. The transitions between bands are smeared by 0.1 eV, and their lifetimes, which would smooth peaks and dips, are left out.", "A reflectance is a flat surface's at normal incidence, and the colour is that of its mirror reflection in daylight. They and ε are means over polarisations. The film is free-standing and has that mean ε, and the sunlight is AM1.5G. The sphere is far smaller than the wavelength, and a value for a range is a mean over photon energy.", "The lowest plasmon is taken as the first energy at which ε₁ rises through zero with an ε₂ under 2, or under 5 if that zero is sharp. The strongest peak of energy loss can lie far higher. Over 8 eV ε₁ often grazes zero, so the plasmon can be many eV wide, and another zero could have counted. Its energy hasn't been tested against measurement."], "values": {"unscreened_plasma_energy_of_free_electrons_eV": 8.35, "lowest_plasmon_eV": 15.58, "interband_onset_eV": null, "reflectance_percent": {"450 nm": 34, "550 nm": 62, "633 nm": 82, "650 nm": 85}, "permittivity_at_633_nm": {"ε1": -9.0, "ε2": 3.2}, "interband_ε2": {"0.5 eV": 8.2, "0.75 eV": 3.0, "1 eV": 1.8, "1.25 eV": 1.3, "1.5 eV": 1.1, "2 eV": 2.5, "3 eV": 4.7, "5 eV": 7.3}, "plasmonic_quality_−ε1/ε2_at_633_nm": 2.8, "colour_CIELAB": {"L*": 83, "a*": 5, "b*": 30, "C*": 30}, "sunlight_absorbed_by_an_opaque_piece_percent": 23, "daylight_through_a_10_nm_film_percent": 61, "absorption_of_a_small_sphere_in_water_um2_per_um3": {"400 to 700 nm": 41, "700 to 1350 nm": 1.2}, "mean_interband_ε2_from_800_to_2500_nm": 2.4}, "structure": {"cell": {"a": 6.079}, "sites": [["Pd", "8c", 0.25, 0.25, 0.25], ["Zn", "4a", 0, 0, 0], ["Al", "4b", 0.5, 0.5, 0.5]], "relaxed_in": "r²SCAN", "starting_structure": "a calculated one from the Alexandria database"}, "ground_state": {"method": "r²SCAN", "program": "dft", "energy_above_hull_meV_per_atom": 12, "magnetic_order": "none"}, "notes_on_the_results": {"notes": ["The mean ε₁ first rises through zero at 2.88 eV, but with an ε₂ of 4.8 that is too damped to count as a plasmon. With such a loss a zero counts only if its width is under a fifth of its energy, and this one's width is 1.81 eV. The lowest zero that is sharp, or has little loss, is the plasmon at 15.58 eV.", "Up to 8 eV, the mean ε₂ of the transitions between bands has a local peak of 8.1 at 4.0 eV. It is already over 1 at 0.3 eV, the lowest energy that is looked at, so no onset is given. A clear window, in which it stays under 1 just above the plasmon, is looked for only where the plasmon lies under 5 eV.", "Between 0.5 and 5 eV, a small sphere of it in water absorbs with its most prominent peak at 2.40 eV, where its cross-section for each volume is 61 μm² per μm³ and ε is −3.4 + 4.2i. The sphere's plasmon needs ε₁ near −3.5 and a small ε₂."]}, "run_times": {"this_property": ["r²SCAN single point with independent-particle optics (4 atoms, 1,024 k-points, 56 bands, k·p interpolation between the k-points): 23 s on 4 vCPUs (AMD EPYC)."]}}